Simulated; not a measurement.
{"formula": "V2Pd9Cu", "space_group": "P4/mmm", "property": "electric field gradients and quadrupole couplings", "method": {"name": "r²SCAN", "program": "our DFT code", "known_error": "In our tests on 74 crystals, none a known magnet or with a U, 83 quadrupole couplings lay typically 10% from the measured ones, but small ones can be far off, and in four salts with nearly degenerate d orbitals Fe's Mössbauer splittings were mostly 1.6 to 3 times too large."}, "notes": ["The gradients are for atoms at rest. Vzz is the tensor's principal value of largest size. A coupling is the size of eQVzz/h, for the isotope's tabulated quadrupole moment Q (Stone, IAEA, INDC(NDS)-0833, 2021). A site's number counts its element's sites in the structure's order.", "The gradients are those of the magnetic state, whose order, uneven filling of the orbitals or slight distortion can give a site a gradient or an asymmetry that the structure's symmetry forbids. Where it makes a site's atoms differ, the largest is given. An NQR line leaves out the hyperfine field of that order, which would split it.", "The remaining notes are on the crystal's structure and ground state.", "r²SCAN can give a metal moments that are too large, or that the real one lacks, and can choose the wrong order."], "caution": "Some of these results are doubtful; see the notes after them.", "structure": {"cell": {"a": 3.851, "c": 11.647}, "sites": [["V", "2g", 0, 0, 0.3263], ["Pd", "1c", 0.5, 0.5, 0], ["Pd", "2e", 0, 0.5, 0.5], ["Pd", "2h", 0.5, 0.5, 0.3348], ["Pd", "4i", 0, 0.5, 0.1688], ["Cu", "1a", 0, 0, 0]], "relaxed_in": "r²SCAN", "starting_structure": "a calculated one from the Alexandria database"}, "values": {"sites": {"V": {"Vzz_1e21_V_per_m2": -0.82, "asymmetry": 0.0, "isotope": "51V", "quadrupole_coupling_size_MHz": 1.03, "highest_NQR_line_MHz": 0.22}, "Pd1": {"Vzz_1e21_V_per_m2": -0.64, "asymmetry": 0.0, "isotope": "105Pd", "quadrupole_coupling_size_MHz": 10.2, "highest_NQR_line_MHz": 3.05}, "Pd2": {"Vzz_1e21_V_per_m2": -5.24, "asymmetry": 0.31, "isotope": "105Pd", "quadrupole_coupling_size_MHz": 83.7, "highest_NQR_line_MHz": 24.6}, "Pd3": {"Vzz_1e21_V_per_m2": -6.62, "asymmetry": 0.0, "isotope": "105Pd", "quadrupole_coupling_size_MHz": 106, "highest_NQR_line_MHz": 31.7}, "Pd4": {"Vzz_1e21_V_per_m2": -4.31, "asymmetry": 0.41, "isotope": "105Pd", "quadrupole_coupling_size_MHz": 68.9, "highest_NQR_line_MHz": 20.0}, "Cu": {"Vzz_1e21_V_per_m2": 0.78, "asymmetry": 0.0, "Vzz_axis": "along c", "isotope": "63Cu", "quadrupole_coupling_size_MHz": 4.13, "highest_NQR_line_MHz": 2.07}}}, "ground_state": {"method": "r²SCAN", "program": "our DFT code", "energy_above_hull_meV_per_atom": 6, "magnetic_order": "antiferromagnetic"}, "notes_on_the_results": {"notes": ["At Cu, a coarser mesh of k-points changes the gradient by 7%.", "By Löwdin's projections, Cu's d orbitals hold 9.77 electrons, and dxy + dx²−y² − (dxz + dyz)/2 − dz² is 0.00, with z along the axis of Vzz. These counts move charge from anions to cations, so they compare only between sites with like neighbours, and to about 0.03 electron. A positive imbalance makes Vzz more positive, but uneven p orbitals, which aren't counted, often outweigh it.", "The gradient at Pd1, Pd2, Pd3 and Pd4 is what is left of large parts that cancel. In our repeats of gradients over 0.3 × 10²¹ V/m² that passed our other checks, our DFT code's and VASP's sizes differed by over a quarter at 3 of 36 sites of Pd and 12 of 55 of Pt.", "At V, Pd1, Pd2, Pd3 and Pd4, a coarser mesh of k-points may change the gradient by up to a quarter, or by 0.04 × 10²¹ V/m² where it is small."]}, "run_times": {"this_property": ["Our DFT code, r²SCAN single point with electric field gradients, 2 runs (24 atoms, spin-polarised): 48 s (294 k-points) and 88 s (576 k-points) on 16 vCPUs (AMD EPYC).", "Our DFT code, r²SCAN single point (24 atoms, 294 k-points, spin-polarised): 64 s on 16 vCPUs (AMD EPYC).", "Together these used 53 vCPU-minutes."]}}